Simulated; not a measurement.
{"formula": "RuPdGa2", "space_group": "P4/mmm", "property": "optical response and colour of a metal", "method": {"name": "r²SCAN", "program": "dft", "known_error": "In our tests on 21 metals, its reflectance near 633 nm missed the measured one by 4 percentage points in the median, but by 19 to 28 in copper, TiN and AuAl₂, and in an earlier test by 38 in VN."}, "notes": ["The spectrum is that of independent particles, without local fields or spin–orbit coupling. The free electrons' damping isn't calculated, but taken as 0.1 eV. The transitions between bands are smeared by 0.1 eV, and their lifetimes, which would smooth peaks and dips, are left out.", "A reflectance is a flat surface's at normal incidence, and the colour is that of its mirror reflection in daylight. They and ε are means over polarisations. The film is free-standing and has that mean ε, and the sunlight is AM1.5G. The sphere is far smaller than the wavelength, and a value for a range is a mean over photon energy.", "The lowest plasmon is taken as the first energy at which ε₁ rises through zero with an ε₂ under 2, or under 5 if that zero is sharp. The strongest peak of energy loss can lie far higher. Over 8 eV ε₁ often grazes zero, so the plasmon can be many eV wide, and another zero could have counted. Its energy hasn't been tested against measurement."], "caution": "The crystal's structure or ground state is in some doubt; see the notes after the results.", "values": {"unscreened_plasma_energy_of_free_electrons_eV": 5.28, "least_unscreened_plasma_energy_over_polarisations_eV": 5.15, "polarisation_of_plasmon_and_onset": "none, as they are those of the mean ε", "lowest_plasmon_eV": 19.19, "interband_onset_eV": null, "reflectance_percent": {"450 nm": 45, "550 nm": 44, "633 nm": 51, "650 nm": 53}, "permittivity_at_633_nm": {"ε1": 0.14, "ε2": 16}, "interband_ε2": {"0.5 eV": 7.9, "0.75 eV": 17, "1 eV": 17, "1.25 eV": 18, "1.5 eV": 23, "2 eV": 15, "3 eV": 12, "5 eV": 7.1}, "colour_CIELAB": {"L*": 73, "a*": 4, "b*": 2, "C*": 4}, "sunlight_absorbed_by_an_opaque_piece_percent": 47, "daylight_through_a_10_nm_film_percent": 31, "width_of_hyperbolic_range_eV": 0.0, "absorption_of_a_small_sphere_in_water_um2_per_um3": {"400 to 700 nm": 17, "700 to 1350 nm": 6.2}, "mean_interband_ε2_from_800_to_2500_nm": 17}, "structure": {"cell": {"a": 4.243, "c": 3.081}, "sites": [["Ru", "1a", 0, 0, 0], ["Pd", "1c", 0.5, 0.5, 0], ["Ga", "2e", 0, 0.5, 0.5]], "relaxed_in": "r²SCAN", "starting_structure": "a calculated one from the Alexandria database"}, "ground_state": {"method": "r²SCAN", "program": "dft", "energy_above_hull_meV_per_atom": 27, "magnetic_order": "none"}, "notes_on_the_results": {"notes": ["The free electrons' plasma energy is 5.28 eV (5.3 across c and 5.2 along c). The mean ε₁ first rises through zero at 1.14 eV, but with an ε₂ of 19 that is too damped to count as a plasmon. The lowest zero that is sharp, or has little loss, is the plasmon at 19.19 eV.", "Up to 8 eV, the mean ε₂ of the transitions between bands has local peaks of 24 at 1.6 eV and 12 at 6.4 eV. It is already over 1 at 0.3 eV, the lowest energy that is looked at, so no onset is given. A clear window, in which it stays under 1 just above the plasmon, is looked for only where the plasmon lies under 5 eV.", "At 633 nm, by axis, ε is −2.8 + 13i across c and 6.1 + 22i along c.", "The absorption of a small sphere of it in water has no strong, clear peak between 0.5 and 5 eV, but rises to 43 μm² per μm³ by 5 eV. The sphere's plasmon needs ε₁ near −3.5 and a small ε₂.", "From 3.15 eV to 4.44 eV, ε₁ is negative for one polarisation and positive for another, and that is the widest of several such stretches. But to count as hyperbolic it has to be larger in size than ε₂ in both, and no such range is 0.05 eV wide. Within that stretch it comes nearest at 4.20 eV, where ε is 2.0 + 8.9i across c and −1.8 + 8.2i along c.", "The remaining notes are on the crystal's structure and ground state.", "Another structure of this formula, one from Alexandria in space group P4/mmm too but with its atoms arranged differently, lies 6 meV per atom below the crystal."]}, "run_times": {"this_property": ["r²SCAN single point with independent-particle optics (4 atoms, 980 k-points, 490-point k-mesh for the optics, 59 bands, k·p interpolation between the k-points): 38 s on 4 vCPUs (AMD EPYC)."]}}